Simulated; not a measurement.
{"material": "amorphous Si₃N₄", "defect": "Ta in place of Si", "method": "These results are calculated by density functional theory, in the hybrid HSE06 unless a key names another functional. The film is modelled by 6 periodic cells, with no surface, which were chosen from 32 for a low energy, a wide gap and few dangling bonds. First learned NEP potentials quenched them from the melt at about 20 K/ps and a chosen density, with springs against gas molecules, and the learned PET-MAD-S 1.6 annealed those. r²SCAN then aged each by keeping whichever of over 100 local disturbances lowered it, and r²SCAN+rVV10 relaxed it to zero stress. Plain r²SCAN then relaxed its atoms once more. Each site is a random Si atom of a cell. The film only relaxes about the defect, and isn't melted or annealed with it, so an impurity that was there during growth may be bonded otherwise. Our plane-wave PAW DFT code relaxed each charge at fixed volume and spin, first in r²SCAN (500 eV) from distorted starts and from the neighbouring charges' structures, and then in HSE06 (450 eV) from the best of those, at Γ. Spin–orbit coupling and zero-point motion are left out. Charged cells have Kumagai and Oba's correction, and vertical levels that of Gake et al., both in our own code, with the film's dielectric constants from perturbation theory in r²SCAN, at Γ in one to three of its cells.", "known_error": "In our tests, mostly on vacancies, H and main-group guests in oxides and nitrides, a site's thermodynamic level in HSE06 moved by 0.05 eV in VASP at the same structures (root mean square), by 0.2 in a cell four times as large, and by 0.2 with 60% more starts, which moved a mean of six sites by 0.1. Most hardly moved, and a few by 1 eV or more. Those starts moved HSE06's vertical levels by 0.4 eV, and formation energies in both HSE06 and r²SCAN by 0.2, apart from two sites in Si₃N₄. Where we compared them, HSE06's gaps of such cells lay from about 1.5 eV under measured ones (SiO₂ and AlN) to about 1 over (Nb₂O₅), so whether a level near an edge is in a real film's gap isn't settled.", "check_against_measurements": "We found no measured level of an identified defect in an amorphous nitride. In HSE06, eleven vertical levels in amorphous oxides were 0.9 eV from measured absorption, photoemission and detrapping energies (root mean square), which misses our bar of 0.6, though an absorption also has the attraction that these leave out. The error in a change was 1.2 eV, against 2.1 for predicting none. HSE06's thermodynamic levels in two silicate glasses failed against redox potentials in melts: under 80% of pairs were in order, and changes were worse than predicting none. A melt compensates each charge and these cells don't, and the errors follow the defect's charge, by about 1 eV for each unit.", "definitions": "A level is the Fermi level at which two relaxed charges are equal in energy, whatever barrier lies between them. A vertical level keeps the atoms of its first charge, and has no attraction between electron and hole. Each method's edges are its own highest filled and lowest empty levels of the same cell with nothing added. They can be tail states, and they and the film's own traps can lie on the miscoordinated atoms that a fast quench leaves. U is the level at which a charge gains an electron less that at which it loses one. It is given only at sites where every carrier is on or beside the defect, and the spin on the Ta changes in both steps with no bond between anions made or broken, so its mean needn't be the difference of the mean levels. A carrier counts as spread if under about half of it lies in a sphere of 15 atoms' volume. So small a cell can't hold a shallow, hydrogen-like state. A state with no unpaired electron is spin-restricted. Each method has its own state of each charge, which is the lowest that it found, except that one with a spread carrier has to be 0.7 eV lower to count, and one with a carrier trapped elsewhere 0.5 eV. Charges that weren't tried can be lower, as the film itself can trap further carriers. A bond is any contact within 0.45 Å of the covalent radii's sum that no third atom bridges at over 80°. Formation energies have the Fermi level at the method's own valence edge, and exchange atoms with bcc Ta and Si. They leave out what the glass itself gained, where undoing the defect shows a gain. If the Ta held all the change, its formal valence would be the charge plus 4. An atom's spin or share is that in its Voronoi cell.", "charges_tried": ["+1", "0", "−1"], "site": "6 of 6", "place_angstrom": [10.85, 1.45, 8.01], "bonds_of_the_Si_that_was_there_in_r2scan": "N at 1.70, N at 1.70, N at 1.74, N at 1.77 Å", "the_host_cells_atoms_by_number_of_bonds_in_r2scan": {"N": {"2": 1, "3": 60, "4": 3}, "Si": {"4": 46, "5": 2}}, "structure_before_relaxing_made_from_the_r2scan_host": {"lattice_angstrom": [[10.866, -0.088, 0.295], [-0.088, 10.494, 0.04], [0.295, 0.04, 10.724]], "positions_angstrom": {"N1": [0.56, 8.47, 8.02], "N2": [6.77, 1.31, 4.65], "N3": [5.46, 4.02, 6.15], "N4": [11.08, 0.32, 6.67], "N5": [6.6, 5.44, 7.87], "N6": [0.58, 2.93, 6.94], "N7": [1.44, 10.17, 0.39], "N8": [7.88, 6.0, 10.3], "N9": [8.5, 2.17, 2.71], "N10": [9.16, 0.1, 4.57], "N11": [7.4, 5.54, 5.11], "N12": [8.8, 4.0, 6.97], "N13": [10.14, 1.67, 0.5], "N14": [2.56, 9.46, 6.2], "N15": [0.53, 8.18, 5.36], "N16": [10.78, 8.97, 2.85], "N17": [2.85, 3.93, 5.92], "N18": [7.27, 5.29, 2.46], "N19": [3.77, 9.6, 8.88], "N20": [6.74, 8.08, 8.52], "N21": [9.9, 2.83, 4.82], "N22": [2.49, 5.02, 10.79], "N23": [3.82, 8.86, 0.98], "N24": [2.73, 0.16, 2.77], "N25": [8.17, 10.1, 2.03], "N26": [4.64, 6.51, 2.17], "N27": [5.17, 9.72, 3.69], "N28": [9.37, 2.07, 8.68], "N29": [5.74, 4.02, 1.01], "N30": [5.74, 1.39, 2.04], "N31": [5.2, 10.49, 7.02], "N32": [3.22, 2.82, 1.86], "N33": [2.08, 2.42, 10.16], "N34": [2.97, 1.57, 7.5], "N35": [4.16, 4.04, 8.75], "N36": [0.48, 3.46, 2.01], "N37": [10.99, 0.88, 2.86], "N38": [0.36, 0.39, 8.91], "N39": [8.87, 3.8, 0.54], "N40": [10.94, 6.4, 10.22], "N41": [3.0, 8.14, 3.52], "N42": [2.31, 6.0, 8.01], "N43": [2.71, 6.46, 5.18], "N44": [4.73, 4.79, 3.91], "N45": [5.19, 7.09, 4.96], "N46": [8.89, 6.88, 6.83], "N47": [2.33, 7.55, 10.11], "N48": [9.02, 7.32, 1.6], "N49": [9.65, 6.61, 4.09], "N50": [7.03, 9.1, 5.88], "N51": [7.68, 1.71, 10.8], "N52": [6.64, 2.66, 8.36], "N53": [9.05, 9.47, 7.54], "N54": [0.88, 6.53, 1.98], "N55": [0.31, 5.39, 5.89], "N56": [9.08, 8.6, 9.98], "N57": [6.46, 8.27, 0.68], "N58": [6.57, 10.36, 9.38], "N59": [4.82, 1.87, 10.21], "N60": [4.96, 6.52, 9.99], "N61": [7.26, 7.85, 3.43], "N62": [4.25, 1.96, 4.33], "N63": [1.7, 2.18, 4.42], "N64": [8.2, 1.24, 6.52], "Si65": [0.89, 9.34, 6.56], "Si66": [2.95, 9.13, 10.43], "Si67": [10.32, 6.74, 5.67], "Si68": [1.88, 3.47, 0.88], "Si69": [6.73, 0.32, 6.06], "Si70": [2.07, 5.41, 6.33], "Si71": [3.76, 9.37, 2.68], "Si72": [5.75, 5.49, 5.22], "Si73": [4.27, 3.53, 5.05], "Si74": [6.41, 1.53, 9.67], "Si75": [9.79, 2.87, 1.7], "Si76": [5.62, 3.99, 7.84], "Si77": [1.17, 6.35, 0.41], "Si78": [3.48, 2.45, 9.13], "Si79": [1.11, 10.22, 2.11], "Si80": [9.62, 10.22, 3.07], "Si81": [3.46, 5.54, 9.41], "Si82": [9.39, 6.96, 10.65], "Si83": [1.24, 7.14, 8.8], "Si84": [5.44, 9.52, 8.44], "Si85": [6.53, 6.42, 9.26], "Si86": [8.01, 6.3, 3.68], "Si87": [8.48, 1.75, 4.43], "Si88": [5.54, 5.07, 2.37], "Si89": [2.92, 1.78, 3.28], "Si90": [7.44, 4.7, 0.83], "Si91": [7.69, 8.43, 1.91], "Si92": [6.12, 8.46, 4.52], "Si93": [4.84, 7.47, 0.77], "Si94": [11.19, 2.34, 3.77], "Si95": [7.95, 5.44, 6.74], "Si96": [9.18, 2.37, 10.31], "Si97": [10.43, 7.3, 2.68], "Si98": [4.79, 2.54, 1.08], "Si99": [10.35, 3.78, 6.24], "Si100": [3.87, 6.66, 3.83], "Si101": [8.17, 2.56, 7.61], "Si102": [7.41, 8.99, 9.97], "Si103": [7.93, 8.29, 7.11], "Si104": [7.45, 1.14, 1.7], "Si105": [10.16, 9.35, 8.9], "Si106": [2.25, 8.09, 5.03], "Si107": [3.48, 10.44, 7.3], "Si108": [5.49, 0.96, 3.66], "Si109": [2.04, 2.47, 6.17], "Si110": [0.99, 1.05, 10.33], "Si111": [9.46, 0.06, 6.2], "Ta112": [10.85, 1.45, 8.01]}}, "gap_in_hse06_ev": 3.91, "gap_in_r2scan_ev": 3.02, "levels": [{"charges": "+1/0", "above_valence_edge_in_hse06_ev": 1.88, "below_conduction_edge_in_hse06_ev": 2.03, "above_valence_edge_in_r2scan_ev": 1.24}, {"charges": "0/−1", "above_valence_edge_in_hse06_ev": 2.04, "below_conduction_edge_in_hse06_ev": 1.87, "above_valence_edge_in_r2scan_ev": 1.52}], "vertical_levels": [{"from_charge": "+1", "to_charge": "0", "above_valence_edge_in_hse06_ev": 2.54, "below_conduction_edge_in_hse06_ev": 1.37}, {"from_charge": "0", "to_charge": "+1", "above_valence_edge_in_hse06_ev": 0.46, "below_conduction_edge_in_hse06_ev": 3.45}, {"from_charge": "0", "to_charge": "−1", "above_valence_edge_in_hse06_ev": 2.95, "below_conduction_edge_in_hse06_ev": 0.97}, {"from_charge": "−1", "to_charge": "0", "above_valence_edge_in_hse06_ev": 1.16, "below_conduction_edge_in_hse06_ev": 2.75}], "u_by_charge_in_hse06_ev": {"0": 0.16}, "states_in_hse06": [{"charge": "+1", "unpaired_electrons": 0, "lowest_of_the_charges_tried_at_fermi_levels": "below 1.88 eV", "formation_energy_in_r2scan_ev": 0.82, "correction_included_in_hse06_ev": 0.39, "bonds_of_the_added_Ta": "N at 1.92, N at 1.94, N at 2.01, N at 2.08, N at 2.36, N at 2.39 Å", "unpaired_electrons_tried_in_either_method": [0], "starts": {"HSE06": 1, "r²SCAN": 7}, "largest_force_ev_per_angstrom": 0.012, "relaxed_positions_of_atoms_that_moved_over_0.15_angstrom": {"N4": [11.21, 0.36, 6.85], "N6": [0.58, 3.06, 6.71], "N7": [1.48, 10.08, 0.5], "N10": [9.27, 0.17, 4.66], "N28": [9.54, 2.33, 8.74], "N33": [1.95, 2.3, 10.01], "N34": [2.81, 1.55, 7.51], "N38": [0.19, 0.18, 9.18], "Si99": [10.32, 3.89, 6.1], "Si109": [2.01, 2.52, 5.98], "Si110": [0.88, 0.86, 10.58], "Si111": [9.57, 0.19, 6.32], "Ta112": [11.42, 1.69, 8.44]}}, {"charge": "0", "unpaired_electrons": 1, "carriers": "on or beside the defect", "lowest_of_the_charges_tried_at_fermi_levels": "above 1.88 eV and below 2.04 eV", "formation_energy_in_r2scan_ev": 2.06, "bonds_of_the_added_Ta": "N at 1.92, N at 1.98, N at 2.00, N at 2.15, N at 2.22, N at 2.63 Å", "atoms_with_most_spin": [{"atom": "Si109", "spin": 0.38, "from_the_added_atom_angstrom": 2.6, "bonds": "N at 1.67, N at 1.67, N at 1.70 Å"}, {"atom": "Ta112", "spin": 0.16}, {"atom": "N34", "spin": 0.13, "from_the_added_atom_angstrom": 2.2, "bonds": "Si at 1.73, Si at 1.75, Ta at 2.15 Å"}], "other_minima": [{"uncorrected_energy_over_this_in_hse06_ev": 0.12, "unpaired_electrons": 1}], "unpaired_electrons_tried_in_either_method": [1], "starts": {"HSE06": 2, "r²SCAN": 7}, "largest_force_ev_per_angstrom": 0.02, "relaxed_positions_of_atoms_that_moved_over_0.15_angstrom": {"N6": [0.49, 3.1, 6.61], "N21": [9.85, 2.92, 4.67], "N28": [9.61, 2.25, 8.68], "N34": [2.93, 1.39, 7.91], "N36": [0.4, 3.51, 1.89], "N38": [0.28, 0.21, 9.08], "N63": [1.67, 2.37, 4.09], "Si78": [3.53, 2.35, 9.24], "Si94": [11.1, 2.39, 3.58], "Si99": [10.25, 3.93, 6.05], "Si101": [8.33, 2.61, 7.66], "Si109": [1.85, 2.61, 5.73], "Si110": [0.9, 0.92, 10.49], "Si111": [9.54, 0.16, 6.28], "Ta112": [11.67, 1.59, 8.16]}}, {"charge": "−1", "unpaired_electrons": 0, "carriers": "on or beside the defect", "lowest_of_the_charges_tried_at_fermi_levels": "above 2.04 eV", "formation_energy_in_r2scan_ev": 3.58, "correction_included_in_hse06_ev": 0.04, "bonds_of_the_added_Ta": "N at 1.91, N at 2.03, N at 2.05, N at 2.13, N at 2.34, N at 2.67 Å", "other_minima": [{"uncorrected_energy_over_this_in_hse06_ev": 0.69, "unpaired_electrons": 2, "carriers": "some trapped elsewhere in the film"}], "unpaired_electrons_tried_in_either_method": [0, 2], "starts": {"HSE06": 2, "r²SCAN": 14}, "largest_force_ev_per_angstrom": 0.033, "relaxed_positions_of_atoms_that_moved_over_0.15_angstrom": {"N1": [0.49, 8.35, 7.95], "N6": [0.5, 3.14, 6.62], "N19": [3.87, 9.44, 8.93], "N21": [9.84, 2.93, 4.68], "N28": [9.6, 2.21, 8.67], "N34": [3.01, 1.34, 8.04], "N36": [0.39, 3.52, 1.88], "N38": [0.35, 0.19, 9.04], "N63": [1.67, 2.43, 4.07], "Si78": [3.55, 2.34, 9.3], "Si94": [11.1, 2.42, 3.59], "Si99": [10.26, 3.93, 6.06], "Si101": [8.33, 2.61, 7.67], "Si107": [3.52, 10.36, 7.43], "Si109": [1.87, 2.52, 5.75], "Si110": [0.92, 0.93, 10.44], "Si111": [9.53, 0.15, 6.3], "Ta112": [11.79, 1.61, 8.09]}}]}